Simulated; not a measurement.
{"fragment": "RhH(CO)4", "formula": "RhC4HO4", "covered_by": "NH*, 6 in the cell, or 6.0 a nm²", "face": "Rh(111)", "about": "Part of a network of reactions for the thermal atomic layer deposition of Rh on itself. The slab was cut from the crystal at rev-vdW-DF2's lattice (a = 3.811 Å), and is 6.6 Å thick, with its lowest 50% of atoms held. In rev-vdW-DF2's tests of this slab with Cl, CO and an adatom, a finer k-mesh than the energies' moved an energy of adsorption by up to 0.01 eV (0.6%), a wider cell (where the site was the same) by 0.04 eV (2.1%), and more held layers by 0.06 eV (3.0%), where the percentages are of those energies' mean size. The clean slab has no moment in rev-vdW-DF2, but r²SCAN+rVV10 has a magnetic state that is 3 meV an atom lower, which isn't used.", "method": "Plane-wave PAW DFT in our DFT code. rev-vdW-DF2 made the structures and vibrations, from starts that learned potentials proposed, and r²SCAN+rVV10, optB88-vdW and RPBE are single points on those structures. optB88-vdW is close kin to rev-vdW-DF2, so their agreement shows little. RPBE has no dispersion, so it binds large fragments too weakly, to the slab and to each other. A star marks what is adsorbed. Energies are electronic, with no zero-point energy unless they say so. PET-MAD ran with D3 dispersion. The slab is Rh64, with its lowest 32 atoms held, in a cell of 1.01 nm² by 25 Å, with a dipole correction. Its k-mesh is 2×2 shifted for structures and 3×3 shifted for energies, which are extrapolated from a Gaussian smearing of 0.2 eV. Each energy had a search for lower electronic states. rev-vdW-DF2's also tested for a magnet, and the other methods have spin only where it found one. In a bond or a structure the slab's atoms are marked (s) and the layer's (l), and z is from the slab's highest atom under the layer alone. Atoms count as bonded within 1.22 times the sum of their covalent radii plus 0.1 Å, and hollows of different stacking aren't told apart. Wavenumbers are with the slab held still, so by the reduced mass the stretch of a bond to one of its atoms is too low, by up to about half where that atom is much the lighter. The layer is held still too, so the stretch of a heavy atom's bond to one of its light atoms can be several times too low. The layer's copies are spectators, and whatever the equation names is added to them. Every structure has that same count, which stay whole on the slab but are arranged anew, and its energy is taken against the layer alone, as its own search arranged it, which needn't be the lowest way. What is added can squeeze the spectators into the rest of a small cell, which can cost more than on a wide face at this coverage. Only a metal atom that is added, bare or in a complex, may bond to spectators, and not if one of its ligands is their like. Any other bond to one counts as another species, and so as another step. Whether such a layer would form, or last at a process's temperature, isn't tested here.", "the_layer_alone_in_rev-vdW-DF2": {"copies_by_their_bonds": {"N to 3 Rh": 6}}, "known_errors": ["Against 9 binding energies of H, O and small molecules on Ru, Rh and Ir, derived from measurements, the mean absolute error was 0.33 eV (29% of the mean size) in rev-vdW-DF2, 0.49 (43%) in r²SCAN+rVV10, 0.33 (29%) in optB88-vdW and 0.29 (25%) in RPBE. In rev-vdW-DF2, all of them were too strong. RPBE's error is mostly that of NH₃ and two alkanes, which it binds too weakly or not at all. In rev-vdW-DF2, 7 differences between them of over 0.2 eV (0.61 on average) were 25% off, and 100% had the right sign. So rev-vdW-DF2 missed our pass mark (0.2 eV and 25%, with differences under 50% off and 85% right in sign). Trends between faces are barely tested. No measured case had a halogen, a precursor or a large ligand, or was on Mo or a compound.", "In all 26 whole reactions that were checked against tabulated enthalpies (of metal halides, carbonyls and RuO₄), all four methods put the way from the gaseous precursor to the film too far uphill, by a mean 1.6 to 1.9 eV a molecule (47% to 57% of the mean size). Their spread doesn't show this error, and how it's shared among the steps is unknown.", "That check is of clean faces. Among spectators only two values were checked, water's binding among O on Ru and CO's barrier to burning among O on Rh (with 0.44 of a layer, against the measured 0.5), and the mean absolute error was 0.18 eV (20% of the mean size) in rev-vdW-DF2, 0.33 (37%) in r²SCAN+rVV10, 0.18 (21%) in optB88-vdW and 0.27 (30%) in RPBE. These are too few for a pass.", "A lower arrangement may exist. A fragment that is no step's reactant has seldom had such a start.", "Of 161 random states and tops on covered faces, a search twice as long from another seed found one lower by over 0.1 eV for 29 (18%), by 1.12 eV at most, and only a higher one for 25. It found one for 1 of the 2 that had none.", "In 14 random cases with no spin in the narrower cells, VASP's r²SCAN+rVV10 gave the saddles' heights over their two ends within 0.008 eV of this program's on average (1.0% of their mean size), and 0.04 eV at worst."], "search": "The learned potential PET-MAD relaxed 56 starts, and then 32 changes to the lowest. The starts brought the free molecule down onto the layer or into a hole in it, or took its poses from the clean face, so a lower form may lie behind a barrier. One more had DFT's state on the clean face, held while the spectators settled. Some were set aside, as it broke up (18 starts). Another learned potential relaxed the lowest again. DFT relaxed 6 of the proposed structures.", "reaction": "RhH(CO)4(g) → RhH(CO)4*", "its_energy_eV": {"covered": {"rev-vdW-DF2": -2.93, "r²SCAN+rVV10": -3.58, "optB88-vdW": -2.84, "RPBE": -0.86, "range": "2.72 eV, 107% of their mean size (0.74 eV without RPBE)", "signs": "agree"}, "clean": {"rev-vdW-DF2": -3.74, "r²SCAN+rVV10": -4.4, "optB88-vdW": -3.64, "RPBE": -2.0}}, "rise_from_the_clean_face_eV": {"rev-vdW-DF2": 0.81, "r²SCAN+rVV10": 0.82, "optB88-vdW": 0.79, "RPBE": 1.14, "range": "0.35 eV, 39% of their mean size (0.03 eV without RPBE)", "signs": "agree"}, "entrance": "PET-MAD pressed the molecule through the layer onto the slab and lifted it off in several ways, and DFT relaxed only the highest point of the lowest one or two, with the height of its centre held and springs that keep its bonds from stretching far, which can raise it. A point whose layer then moved by over 0.8 Å is passed over, so the easiest way in may be lower. It lay 4.1 Å from the slab, and at -0.42 eV against the free molecule in rev-vdW-DF2. So no clear barrier over the gas was seen, but the potential may hide one further in.", "in_rev-vdW-DF2": {"bonded": "Rh to 3 Rh; C to 1 Rh (×3); H to 3 Rh", "bonded_on_the_clean_face": "Rh to 3 Rh; C to 1 Rh (×3); H to 3 Rh", "bonds_to_the_slab_Å": {"Rh1–Rh(s)": [2.71, 2.72, 2.79], "C2–Rh(s)": [2.02], "C6–Rh(s)": [1.99], "C8–Rh(s)": [2.02], "H10–Rh(s)": [1.78, 1.83, 1.91]}, "own_bonds_Å": {"Rh1–C2": 2.08, "C2–O3": 1.18, "Rh1–C4": 1.88, "C4–O5": 1.16, "Rh1–C6": 2.02, "C6–O7": 1.19, "Rh1–C8": 2.08, "C8–O9": 1.18}, "bader_charge_e": -0.79, "bader_charges_e": {"Rh1": 0.4, "C2": 0.81, "O3": -1.12, "C4": 0.96, "O5": -1.12, "C6": 0.83, "O7": -1.12, "C8": 0.82, "O9": -1.12}, "work_function_eV": {"the_layer_alone": 3.56, "with_it": 4.82}, "wavenumbers_cm-1": "47 52 57 63 70 78 102 143 204 213 232 306 316 349 361 362 368 380 418 449 469 508 516 634 956 1132 1763 1766 1791 2002", "to_the_nearest_spectators_Å": ["H10–N(l) 2.62", "O9–N(l) 3.03", "O7–N(l) 3.24"], "structure_Å": "Rh1 0.00 0.00 2.18; C2 -2.01 -0.46 1.94; O3 -2.93 -0.58 2.67; C4 0.00 -0.05 4.06; O5 0.00 -0.05 5.22; C6 -0.07 2.01 1.93; O7 -0.12 2.90 2.70; C8 2.03 -0.40 1.93; O9 2.95 -0.48 2.67; H10 0.04 -1.59 0.80; Rh(s) -1.47 -0.73 0.01; Rh(s) -0.01 1.68 -0.04; Rh(s) 1.46 -0.74 0.02; Rh(s) 0.00 -3.09 -0.15; N(l) -1.24 -3.85 1.16; N(l) 5.35 -1.42 1.08; N(l) 1.29 5.35 1.12"}, "doubts": ["Some of these results are doubtful; see the notes after them."], "notes_on_the_results": {"doubts": ["RhH(CO)4* is 0.22 eV higher in rev-vdW-DF2 in the lowest pose found with no bond past the usual limit.", "In rev-vdW-DF2 1 of 6 starts of RhH(CO)4* didn't stay as they were. The lowest of those became RhH(CO)3* + CO*, 0.51 eV below the given state, which may be short-lived.", "On PET-MAD 18 of 56 starts of RhH(CO)4* broke up, so it may split where it reaches the slab, as most of those starts put it in a ready hole in the layer. Its state is only the lowest that stayed whole.", "RhH(CO)4* on the clean face is 0.26 eV higher in rev-vdW-DF2 in the lowest pose found with no bond past the usual limit.", "In rev-vdW-DF2 3 of 5 starts of RhH(CO)4* on the clean face didn't stay as they were. The lowest of those became RhH(CO)3* + CO*, 0.46 eV below the given state, which may be short-lived.", "On PET-MAD 87 of 112 starts of RhH(CO)4* on the clean face broke up, so it may split as it lands. Its state is only the lowest that stayed whole."]}, "run_times": ["a search for a fragment's layers with the learned potential PET-MAD (104 atoms): 1,187 s on 16 vCPUs (AMD EPYC).", "anneals by molecular dynamics, and relaxations with a learned potential, and not DFT (76 atoms): 93 s on one shared H100.", "relaxations with a learned potential, and not DFT, 2 runs (76 to 86 atoms): 1 s each on one shared H100.", "rev-vdW-DF2 relaxation of a slab in our DFT code, 11 runs (76 to 86 atoms): 37 to 803 s each on 16 vCPUs (AMD EPYC, Intel Xeon).", "rev-vdW-DF2 single point on a slab in our DFT code, with a search for lower electronic states, 7 runs (76 to 86 atoms): 21 to 821 s each on 16 vCPUs (AMD EPYC, Intel Xeon).", "a search for a fragment's poses with the learned potential PET-MAD (74 atoms): 1,387 s on 16 vCPUs (AMD EPYC).", "a search for a fragment's poses among spectators with the learned potential PET-MAD (86 atoms): 670 s on 16 vCPUs (AMD EPYC).", "a search for spectators' places around a held fragment with the learned potential PET-MAD (86 atoms): 148 s on 16 vCPUs (Intel Xeon).", "r²SCAN+rVV10 single point on a slab in our DFT code, with a search for lower electronic states, 4 runs (76 to 86 atoms): 142 to 177 s each on 16 vCPUs (AMD EPYC).", "optB88-vdW single point on a slab in our DFT code, with a search for lower electronic states, 4 runs (76 to 86 atoms): 52 to 158 s each on 16 vCPUs (AMD EPYC, Intel Xeon).", "RPBE single point on a slab in our DFT code, with a search for lower electronic states, 4 runs (76 to 86 atoms): 48 to 175 s each on 16 vCPUs (AMD EPYC, Intel Xeon).", "rev-vdW-DF2 force constants of an adsorbate by finite differences in our DFT code, 2 runs (86 atoms): 622 to 965 s each on 16 vCPUs (AMD EPYC, Intel Xeon).", "rev-vdW-DF2 relaxation with a molecule's height held in our DFT code, with the learned potential PET-MAD choosing the steps, 2 runs (86 atoms): 207 to 232 s each on 16 vCPUs (AMD EPYC, Intel Xeon)."]}